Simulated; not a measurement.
{"series": "Sn on Ti in cubic SrTiO₃", "what_changes": "the dopant's concentration, and with it the shape of its ordered array", "about": "These values are gathered from the members' own records, and the series may have further members that aren't given here. A pair of members is compared in the methods that have both. The methods disagree on it if two put it in opposite orders, each by more than any stated margin, and it's otherwise too close to tell if one is within that margin. Signs are counted likewise. A percentage is null where the mean size is within the margin. Agreement between methods doesn't show that they're right.", "quantities": [{"quantity": "free electrons for each dopant, with holes negative", "methods_and_checks": ["Plane-wave PAW calculations in VASP 6.6.1 (our patched build) of ordered supercells with the undoped lattice, on r²SCAN's structures (with rVV10 in a layered host), with no spin–orbit coupling. Our own script unfolds their bands onto the host's."], "members": [{"member": "3.7% of the Ti sites (6.2×10²⁰ cm⁻³)", "note": "Some starts went lower by distorting the host throughout the cell, and those forms weren't taken.", "r²SCAN": 0.0, "TASK": 0.0, "LAK": 0.0}, {"member": "6.25% of the Ti sites (1.0×10²¹ cm⁻³)", "note": "Some starts went lower by distorting the host throughout the cell, and those forms weren't taken.", "HSE06": 0.0, "r²SCAN": 0.0, "TASK": 0.0, "LAK": 0.0}, {"member": "12.5% of the Ti sites (2.1×10²¹ cm⁻³)", "note": "Some starts went lower by distorting the host throughout the cell, and those forms weren't taken.", "HSE06": 0.0, "r²SCAN": 0.0, "TASK": 0.0, "LAK": 0.0}], "agreement": {"margin": 0.15, "all methods": {"on_each_member's_sign": {"agree": 0, "disagree": 0, "too_close_to_tell": 3}, "on_each_pair's_order": {"agree": 0, "disagree": 0, "too_close_to_tell": 3}}, "TASK against r²SCAN": {"on_each_member's_sign": {"agree": 0, "disagree": 0, "too_close_to_tell": 3}, "on_each_pair's_order": {"agree": 0, "disagree": 0, "too_close_to_tell": 3}, "mean_difference": 0.0, "mean_absolute_difference_as_percent_of_the_mean_size": null, "mean_absolute_difference_in_changes_between_members_as_percent_of_their_mean_size": null}, "LAK against r²SCAN": {"on_each_member's_sign": {"agree": 0, "disagree": 0, "too_close_to_tell": 3}, "on_each_pair's_order": {"agree": 0, "disagree": 0, "too_close_to_tell": 3}, "mean_difference": 0.0, "mean_absolute_difference_as_percent_of_the_mean_size": null, "mean_absolute_difference_in_changes_between_members_as_percent_of_their_mean_size": null}, "HSE06 against r²SCAN": {"on_each_member's_sign": {"agree": 0, "disagree": 0, "too_close_to_tell": 2}, "on_each_pair's_order": {"agree": 0, "disagree": 0, "too_close_to_tell": 1}, "mean_difference": 0.0, "mean_absolute_difference_as_percent_of_the_mean_size": null, "mean_absolute_difference_in_changes_between_members_as_percent_of_their_mean_size": null}}}, {"quantity": "the gap between the cell's own filled and empty bands, at the undoped lattice, in eV", "methods_and_checks": ["Plane-wave PAW calculations in VASP 6.6.1 (our patched build) of ordered supercells with the undoped lattice, on r²SCAN's structures (with rVV10 in a layered host), with no spin–orbit coupling. Our own script unfolds their bands onto the host's. It's over the k-points that were run, and counts the dopant's own bands. It's negative where they overlap, and isn't given where the carriers are clearly free or a band is partly filled."], "members": [{"member": "3.7% of the Ti sites (6.2×10²⁰ cm⁻³)", "note": "Some starts went lower by distorting the host throughout the cell, and those forms weren't taken.", "r²SCAN": 2.321, "TASK": 2.743, "LAK": 2.529}, {"member": "6.25% of the Ti sites (1.0×10²¹ cm⁻³)", "note": "Some starts went lower by distorting the host throughout the cell, and those forms weren't taken.", "HSE06": 3.398, "r²SCAN": 2.357, "TASK": 2.78, "LAK": 2.572}, {"member": "12.5% of the Ti sites (2.1×10²¹ cm⁻³)", "note": "Some starts went lower by distorting the host throughout the cell, and those forms weren't taken.", "HSE06": 3.444, "r²SCAN": 2.395, "TASK": 2.816, "LAK": 2.605}], "agreement": {"margin": 0.01, "all methods": {"on_each_member's_sign": {"agree": 3, "disagree": 0}, "on_each_pair's_order": {"agree": 3, "disagree": 0}}, "TASK against r²SCAN": {"on_each_member's_sign": {"agree": 3, "disagree": 0}, "on_each_pair's_order": {"agree": 3, "disagree": 0}, "mean_difference": 0.422, "mean_absolute_difference_as_percent_of_the_mean_size": 17.9, "mean_absolute_difference_in_changes_between_members_as_percent_of_their_mean_size": 2.7}, "LAK against r²SCAN": {"on_each_member's_sign": {"agree": 3, "disagree": 0}, "on_each_pair's_order": {"agree": 3, "disagree": 0}, "mean_difference": 0.211, "mean_absolute_difference_as_percent_of_the_mean_size": 8.9, "mean_absolute_difference_in_changes_between_members_as_percent_of_their_mean_size": 9.5}, "HSE06 against r²SCAN": {"on_each_member's_sign": {"agree": 2, "disagree": 0}, "on_each_pair's_order": {"agree": 1, "disagree": 0}, "mean_difference": 1.04, "mean_absolute_difference_as_percent_of_the_mean_size": 44.0, "mean_absolute_difference_in_changes_between_members_as_percent_of_their_mean_size": 21.1}}}, {"quantity": "the change in the gap between the host's band edges, at the undoped lattice, in eV", "methods_and_checks": ["Plane-wave PAW calculations in VASP 6.6.1 (our patched build) of ordered supercells with the undoped lattice, on r²SCAN's structures (with rVV10 in a layered host), with no spin–orbit coupling. Our own script unfolds their bands onto the host's. None of these functionals has the carriers' dynamical screening, which narrows a real doped crystal's gap, and only the hybrid has part of their exchange. The gap's narrowing by carriers missed our check: for Si in β-Ga₂O₃ and Zn in GaAs, HSE06 gave only about 12% of that inferred from measurements, and the meta-GGAs about 5%. For 11 isovalent dopants in tetrahedral hosts and In₂O₃, HSE06's change of gap, with the lattice free, always had the measured sign, and a median error of 0.02 eV, or 18% (15 to 34% in the meta-GGAs). It missed our check on the differences between one host's dopants. The array's shape matters. For 147 dopants in two shapes of cell, scaled to one concentration, r²SCAN's change of gap differed by a median of 0.012 eV (28% of it), and for one in ten by over 0.04 eV, or more than its own size. The edges are the host's own, at R and at Γ, and each is the mean of any states that the dopant splits, at one k-point of the cell. Its own states, a split-off one or another valley may lie further into the gap."], "members": [{"member": "3.7% of the Ti sites (6.2×10²⁰ cm⁻³)", "note": "Some starts went lower by distorting the host throughout the cell, and those forms weren't taken.", "r²SCAN": 0.042, "TASK": 0.04, "LAK": 0.043}, {"member": "6.25% of the Ti sites (1.0×10²¹ cm⁻³)", "note": "Some starts went lower by distorting the host throughout the cell, and those forms weren't taken.", "HSE06": 0.093, "r²SCAN": 0.078, "TASK": 0.075, "LAK": 0.079}, {"member": "12.5% of the Ti sites (2.1×10²¹ cm⁻³)", "note": "Some starts went lower by distorting the host throughout the cell, and those forms weren't taken.", "HSE06": 0.141, "r²SCAN": 0.117, "TASK": 0.112, "LAK": 0.118}], "agreement": {"margin": 0.01, "all methods": {"on_each_member's_sign": {"agree": 3, "disagree": 0}, "on_each_pair's_order": {"agree": 3, "disagree": 0}}, "TASK against r²SCAN": {"on_each_member's_sign": {"agree": 3, "disagree": 0}, "on_each_pair's_order": {"agree": 3, "disagree": 0}, "mean_difference": -0.00333, "mean_absolute_difference_as_percent_of_the_mean_size": 4.2, "mean_absolute_difference_in_changes_between_members_as_percent_of_their_mean_size": 4.0}, "LAK against r²SCAN": {"on_each_member's_sign": {"agree": 3, "disagree": 0}, "on_each_pair's_order": {"agree": 3, "disagree": 0}, "mean_difference": 0.001, "mean_absolute_difference_as_percent_of_the_mean_size": 1.3, "mean_absolute_difference_in_changes_between_members_as_percent_of_their_mean_size": 0.0}, "HSE06 against r²SCAN": {"on_each_member's_sign": {"agree": 2, "disagree": 0}, "on_each_pair's_order": {"agree": 1, "disagree": 0}, "mean_difference": 0.0195, "mean_absolute_difference_as_percent_of_the_mean_size": 20.0, "mean_absolute_difference_in_changes_between_members_as_percent_of_their_mean_size": 23.1}}}, {"quantity": "the change in the gap once the lattice is free, in eV", "methods_and_checks": ["Plane-wave PAW calculations in VASP 6.6.1 (our patched build) of ordered supercells with the undoped lattice, on r²SCAN's structures (with rVV10 in a layered host), with no spin–orbit coupling. Our own script unfolds their bands onto the host's. None of these functionals has the carriers' dynamical screening, which narrows a real doped crystal's gap, and only the hybrid has part of their exchange. The gap's narrowing by carriers missed our check: for Si in β-Ga₂O₃ and Zn in GaAs, HSE06 gave only about 12% of that inferred from measurements, and the meta-GGAs about 5%. For 11 isovalent dopants in tetrahedral hosts and In₂O₃, HSE06's change of gap, with the lattice free, always had the measured sign, and a median error of 0.02 eV, or 18% (15 to 34% in the meta-GGAs). It missed our check on the differences between one host's dopants. The array's shape matters. For 147 dopants in two shapes of cell, scaled to one concentration, r²SCAN's change of gap differed by a median of 0.012 eV (28% of it), and for one in ten by over 0.04 eV, or more than its own size. The edges are the host's own, at R and at Γ, and each is the mean of any states that the dopant splits, at one k-point of the cell. Its own states, a split-off one or another valley may lie further into the gap. To that is added the undoped host's change of gap, in r²SCAN, under the strain that would free the doped cell."], "members": [{"member": "3.7% of the Ti sites (6.2×10²⁰ cm⁻³)", "note": "Some starts went lower by distorting the host throughout the cell, and those forms weren't taken.", "r²SCAN": 0.032, "TASK": 0.03, "LAK": 0.032}, {"member": "6.25% of the Ti sites (1.0×10²¹ cm⁻³)", "note": "Some starts went lower by distorting the host throughout the cell, and those forms weren't taken.", "HSE06": 0.076, "r²SCAN": 0.061, "TASK": 0.058, "LAK": 0.062}, {"member": "12.5% of the Ti sites (2.1×10²¹ cm⁻³)", "note": "Some starts went lower by distorting the host throughout the cell, and those forms weren't taken.", "HSE06": 0.107, "r²SCAN": 0.083, "TASK": 0.077, "LAK": 0.084}], "agreement": {"margin": 0.01, "all methods": {"on_each_member's_sign": {"agree": 3, "disagree": 0}, "on_each_pair's_order": {"agree": 3, "disagree": 0}}, "TASK against r²SCAN": {"on_each_member's_sign": {"agree": 3, "disagree": 0}, "on_each_pair's_order": {"agree": 3, "disagree": 0}, "mean_difference": -0.00367, "mean_absolute_difference_as_percent_of_the_mean_size": 6.3, "mean_absolute_difference_in_changes_between_members_as_percent_of_their_mean_size": 7.8}, "LAK against r²SCAN": {"on_each_member's_sign": {"agree": 3, "disagree": 0}, "on_each_pair's_order": {"agree": 3, "disagree": 0}, "mean_difference": 0.000667, "mean_absolute_difference_as_percent_of_the_mean_size": 1.1, "mean_absolute_difference_in_changes_between_members_as_percent_of_their_mean_size": 2.0}, "HSE06 against r²SCAN": {"on_each_member's_sign": {"agree": 2, "disagree": 0}, "on_each_pair's_order": {"agree": 1, "disagree": 0}, "mean_difference": 0.0195, "mean_absolute_difference_as_percent_of_the_mean_size": 27.1, "mean_absolute_difference_in_changes_between_members_as_percent_of_their_mean_size": 40.9}}}, {"quantity": "the lattice's mean linear strain over the dopants' density, in Å³", "methods_and_checks": ["r²SCAN in VASP 6.6.1 (our patched build): the stress of an ordered supercell, relaxed at the undoped lattice, over the host's stiffness. Against measured lattices, for 17 dopants in Si, Ge, diamond, GaAs, GaSb and two oxides, the median error in the strain over the dopants' density was 0.25 Å³, or 9%, with every sign right, which passed our check. In those oxides, Nb's in SrTiO₃ was 1% too large, and Sn's in In₂O₃ 37% too small. It has no layered host."], "members": [{"member": "3.7% of the Ti sites (6.2×10²⁰ cm⁻³)", "note": "Some starts went lower by distorting the host throughout the cell, and those forms weren't taken.", "r²SCAN": 2.42}, {"member": "6.25% of the Ti sites (1.0×10²¹ cm⁻³)", "note": "Some starts went lower by distorting the host throughout the cell, and those forms weren't taken.", "r²SCAN": 2.41}, {"member": "12.5% of the Ti sites (2.1×10²¹ cm⁻³)", "note": "Some starts went lower by distorting the host throughout the cell, and those forms weren't taken.", "r²SCAN": 2.46}]}]}